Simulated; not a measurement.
{"formula": "C16H11BrO2", "space_group": "P-1", "property": "Bader charges", "method": {"name": "r²SCAN+rVV10, with Bader's analysis of the density", "program": "our DFT code", "known_error": "In our tests on over 100 crystals, our DFT code's and VASP's mean charges of an element differed by 0.01 e in the median, and by about 0.3 e at most, in perchlorates, where our DFT code's match a calculation with all the electrons."}, "notes": ["Sites are numbered by element in the order of the structure's list, and are given only where an element's atoms differ by 0.05 e or more.", "A Bader charge is not an oxidation state: in a salt it's usually smaller, and in an alloy it also counts how the atoms share the space.", "Our own script averages the atoms' charges, and gives any maximum of the density on a bond between two like atoms of a non-metal or metalloid to those atoms.", "The remaining notes are on the crystal's structure and ground state.", "In a crystal of molecules, the gap in r²SCAN+rVV10 was typically 35 to 45% narrower than by G₀W₀ in our tests."], "structure": {"cell": {"a": 7.406, "b": 8.113, "c": 11.174, "alpha": 90.32, "beta": 96.6, "gamma": 114.86}, "sites": [["C", "2i", 0.0648, 0.3106, 0.4005], ["C", "2i", 0.0858, 0.8325, 0.4239], ["C", "2i", 0.0987, 0.1782, 0.6296], ["C", "2i", 0.0997, 0.7669, 0.5372], ["C", "2i", 0.1173, 0.1109, 0.7533], ["C", "2i", 0.1735, 0.2544, 0.8526], ["C", "2i", 0.1848, 0.4236, 0.8438], ["C", "2i", 0.2477, 0.3193, 0.4538], ["C", "2i", 0.2379, 0.5423, 0.9496], ["C", "2i", 0.2482, 0.7191, 0.9474], ["C", "2i", 0.2683, 0.2958, 0.0685], ["C", "2i", 0.2646, 0.2534, 0.5669], ["C", "2i", 0.283, 0.4794, 0.0614], ["C", "2i", 0.3024, 0.8284, 0.0526], ["C", "2i", 0.3406, 0.5921, 0.1672], ["C", "2i", 0.3504, 0.7655, 0.1628], ["H", "2i", 0.024, 1.0019, 0.2308], ["H", "2i", 0.0508, 0.3601, 0.3116], ["H", "2i", 0.1548, 0.4689, 0.756], ["H", "2i", 0.2177, 0.8953, 0.3783], ["H", "2i", 0.2314, 0.0574, 0.7616], ["H", "2i", 0.2151, 0.7696, 0.8619], ["H", "2i", 0.3087, 0.9641, 0.0506], ["H", "2i", 0.3773, 0.3753, 0.4055], ["H", "2i", 0.3778, 0.5397, 0.2507], ["H", "2i", 0.3963, 0.8545, 0.2439], ["H", "2i", 0.4073, 0.2567, 0.6057], ["O", "2i", 0.2113, 0.191, 0.9613], ["O", "2i", 0.2994, 0.225, 0.1592], ["Br", "2i", 0.3539, 0.7893, 0.612]], "relaxed_in": "r²SCAN+rVV10", "starting_structure": "a measured one from the Crystallography Open Database"}, "values": {"mean_charges_e": {"C": 0.11, "H": 0.07, "O": -1.2, "Br": -0.1}, "charges_of_unlike_sites_e": {"C1": 0.01, "C2": 0.01, "C3": 0.0, "C4": -0.13, "C5": 0.02, "C6": 0.43, "C7": 0.05, "C8": -0.02, "C9": 0.0, "C10": -0.02, "C11": 1.53, "C12": -0.03, "C13": -0.01, "C14": -0.03, "C15": -0.03, "C16": -0.03, "H1": 0.09, "H2": 0.06, "H3": 0.08, "H4": 0.07, "H5": 0.05, "H6": 0.05, "H7": 0.11, "H8": 0.06, "H9": 0.07, "H10": 0.05, "H11": 0.04, "O1": -1.16, "O2": -1.23}, "mean_basin_volumes_Å3": {"C": 10.2, "H": 6.4, "O": 16.6, "Br": 35.5}}, "ground_state": {"method": "r²SCAN+rVV10", "program": "our DFT code", "energy_above_hull_meV_per_atom": 206, "magnetic_order": "none"}, "run_times": {"this_property": ["Our DFT code, r²SCAN+rVV10 single point with Bader charges (60 atoms, 75 k-points): 55 s on 16 vCPUs (Intel Xeon)."]}}